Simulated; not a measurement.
{"formula": "CsAgCeBr6", "space_group": "P-31c", "property": "electric field gradients and quadrupole couplings", "method": {"name": "r²SCAN+rVV10", "program": "dft", "known_error": "In our tests on 74 crystals, 83 quadrupole couplings of various elements lay typically 10% from the measured ones, and within 25% four times in five, though small ones can be far off."}, "notes": ["The gradients are for atoms at rest. Vzz is the tensor's principal value of largest size. A coupling is the size of eQVzz/h, for the isotope's tabulated quadrupole moment Q (Stone, IAEA, INDC(NDS)-0833, 2021).", "Spin–orbit coupling is left out, which can move the gradients at and beside Ce. In our tests it moved some heavy elements' by next to nothing, and Bi's in Bi₂Se₃ by over half.", "The remaining notes are on the crystal's structure and ground state.", "r²SCAN leaves the 4f electron of trivalent Ce at the Fermi level, which can make an insulator a metal. A partly filled 4f shell has several states in r²SCAN, and a calculation can end in one that is up to 0.1 eV per atom above the lowest.", "r²SCAN+rVV10 puts Cu's and Ag's filled d levels too high, so such a compound's gap is typically 1 to 2 eV too narrow, and can close."], "caution": "The crystal's structure or ground state is in some doubt; see the notes after the results.", "values": {"sites": {"Cs": {"Vzz_1e21_V_per_m2": -6.1, "asymmetry": 0.0, "isotope": "133Cs", "quadrupole_coupling_size_MHz": 0.506, "highest_NQR_line_MHz": 0.108}, "Ag": {"Vzz_1e21_V_per_m2": 0.54, "asymmetry": 0.0}, "Ce": {"Vzz_1e21_V_per_m2": null}, "Br": {"Vzz_1e21_V_per_m2": -9.74, "asymmetry": 0.14, "Vzz_axis": "at 90° to its shortest bond (to Ce)", "isotope": "79Br", "quadrupole_coupling_size_MHz": 72.7, "highest_NQR_line_MHz": 36.5}}}, "structure": {"cell": {"a": 7.044, "c": 16.837}, "sites": [["Cs", "2b", 0, 0, 0], ["Ag", "2c", "1/3", "2/3", 0.25], ["Ce", "2d", "2/3", "1/3", 0.25], ["Br", "12i", 0.0055, 0.3538, 0.6522]], "relaxed_in": "r²SCAN+rVV10", "starting_structure": "a calculated one from the Alexandria database"}, "ground_state": {"method": "r²SCAN+rVV10", "program": "dft", "energy_above_hull_meV_per_atom": 62, "magnetic_order": "none"}, "notes_on_the_results": {"notes": ["In 10²¹ V/m², Vzz comes out as −3.11 (asymmetry 0.00) at Ce. That isn't given as a value, since the f shell may be partly filled, and this calculation can't be relied on for which of its orbitals are filled.", "Among the atoms of Br, Vzz lies along 6 different directions.", "By Löwdin's projections, Br's p orbital along the axis of Vzz holds 1.86 electrons, and the two across it 1.75 each on average. These counts move charge from anions to cations, so they compare only between sites with like neighbours, and to about 0.03 electron. In our tests an imbalance of under 0.2 electron followed the gradient poorly.", "The remaining notes are on the crystal's structure and ground state.", "Its Ce comes out tetravalent, with no moment, which is doubtful in a compound without N, O, F or Cl: in our tests Ce was trivalent in all 30 such compounds that had a gap and a measured structure, though most of their formulas ask for that. So the real crystal, if it exists, may have moments on Ce, and then a narrower gap or none, whatever the method's usual error."]}, "run_times": {"this_property": ["r²SCAN+rVV10 single point with electric field gradients (18 atoms, 75 k-points): 52 s on 16 vCPUs (Intel Xeon).", "r²SCAN+rVV10 single point (18 atoms, 75 k-points): 37 s on 16 vCPUs (AMD EPYC).", "Together these used 24 vCPU-minutes."]}}